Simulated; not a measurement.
{"formula": "PtTeSe4", "space_group": "C2/m", "property": "band gap", "method": {"name": "HSE06, without phonons or spin–orbit coupling, but for the values that name the coupling", "program": "dft", "known_error": "In our tests on nine compounds of Pd, Pt or Ir without moments, none an oxide, fluoride or chloride, HSE06 missed the measured gap by 0.3 eV on average, either way."}, "notes": ["HSE06's band edges were sought on its k-mesh, at points where the ground state's bands lie at or near their edges, and where its own levels pointed to a narrower gap. So a place that symmetry doesn't fix is usually taken from those bands, and is only rough.", "The change that spin–orbit coupling makes to the gap is from HSE06 made self-consistent with it.", "Coordinates of k are in the reciprocal axes of the conventional cell."], "structure": {"cell": {"a": 12.075, "b": 3.797, "c": 6.588, "beta": 101.02}, "sites": [["Pt", "2a", 0, 0, 0], ["Te", "2d", 0, 0.5, 0.5], ["Se", "4i", 0.1329, 0, 0.3474], ["Se", "4i", 0.3791, 0, 0.0923]], "relaxed_in": "r²SCAN+rVV10", "starting_structure": "a calculated one from the Open Quantum Materials Database"}, "values": {"band_gap_eV": 0.43, "gap_type": "indirect", "valence_top_at": "near k = (0.15, 0.15, −0.23)", "conduction_bottom_at": "near k = (0.83, 0.27, 0.26)", "least_direct_gap_eV": 0.68, "least_direct_gap_at": "near k = (0.27, 0.18, −0.22)", "band_gap_with_spin_orbit_eV": 0.45, "least_direct_gap_with_spin_orbit_eV": 0.67}, "ground_state": {"method": "r²SCAN+rVV10", "program": "dft", "energy_above_hull_meV_per_atom": 63, "band_gap_eV": 0.11, "band_gap_with_spin_orbit_eV": 0.13, "magnetic_order": "none"}, "notes_on_the_results": {"notes": ["The coupling changes the ground state's gap, and its direct gaps on average, by so little that the bands are taken not to be inverted by it.", "The remaining notes are on the crystal's structure and ground state.", "The crystal's relaxation began in space group P-1 with 6 atoms in the primitive cell, and ended within 0.03 Å of the higher symmetry of space group C2/m."]}, "run_times": {"this_property": ["HSE06 single point with band energies, 9 runs (6 atoms): from 18 s (48 k-points, bands at 9 k-points) to 32 s (112 k-points, bands at 15 k-points) on 16 vCPUs (AMD EPYC), summing to 3.7 min.", "HSE06 single point, 3 runs (6 atoms): from 41 s (48 k-points) to 66 s (112 k-points) on 16 vCPUs (AMD EPYC), summing to 2.8 min.", "HSE06+SOC single point with band energies, 3 runs (6 atoms, 64 k-points): from 2.8 min (bands at 15 k-points) to 2.9 min (bands at 5 k-points) on 16 vCPUs (AMD EPYC), summing to 8.5 min.", "Together these used 4.0 vCPU-hours."]}}